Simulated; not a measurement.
{"formula": "HfTiO4", "space_group": "P2/c", "property": "point defect", "of": {"defect": "F on O's site", "site": ["O", "4g", 0.2377, 0.0764, 0.5902]}, "method": {"name": "HSE06 supercell at one k-point, with the atoms held where r²SCAN left them after a search in PBEsol, and corrected for its size", "program": "VASP 6.6.1, with our DFT code for the band gap and the permittivities, and pydefect 0.10.1 for the correction", "known_error": "Twenty donors' levels were 0.13 eV from measured ones on average, but the eight deeper than 0.1 eV were 0.3 off and the worst 1.2."}, "notes": ["Charges from +1 to −1 were calculated, in a supercell of 96 atoms whose images lie 10.3 Å apart. There, at one mean-value k-point, away from Γ, VASP relaxed eleven defect structures with PBEsol, and then, with r²SCAN, the best at each charge that the defect held. A relaxation stops, often at its first step in the second functional, once it is predicted to gain under 4 meV more in the first or 8 meV in the second, and that gain is counted. One that runs out of steps may have up to 50 meV left. The size correction (after Kumagai and Oba) uses a static permittivity of 19 to 44 by axis. Of two sites it is on the one that is lowest at a charge of +1, by 0.23 eV in PBEsol. Its other charges were started only there, and on another site its levels may differ.", "Only the nearest neighbours are listed, so longer bonds may be left out.", "In such a compound of Ti, HSE06's gap may be too wide as well as too narrow, and the levels' depths err with it.", "The remaining notes are on the crystal's structure and ground state.", "In a wide-gap oxide of Ti, V, Nb, Ta, Mo or W, the gap in r²SCAN is typically 0 to 15% below the measured edge of absorption, by our tests."], "caution": "Some of these results are doubtful; see the notes after them.", "structure": {"cell": {"a": 4.884, "b": 5.163, "c": 5.021, "beta": 97}, "sites": [["Hf", "2e", 0, 0.2369, 0.25], ["Ti", "2f", 0.5, 0.6971, 0.25], ["O", "4g", 0.2377, 0.0764, 0.5902], ["O", "4g", 0.2544, 0.4355, 0.9944]], "relaxed_in": "r²SCAN", "starting_structure": "a calculated one from the Alexandria database"}, "values": {"host_band_gap_eV": 4.83, "stable_charges": [1, 0], "further_charges_may_be_stable": true, "transition_levels": [{"charges": "+1/0", "above_valence_band_eV": 3.76, "below_conduction_band_eV": 1.06}]}, "ground_state": {"method": "r²SCAN", "program": "our DFT code", "energy_above_hull_meV_per_atom": 17, "magnetic_order": "none"}, "notes_on_the_results": {"notes": ["VASP then ran HSE06 on two of the defect's structures and on the perfect cell, with the atoms held. Those are the states that were stable in r²SCAN or might become so, and the hybrid hasn't tested any other charge. The valence-band top is the perfect cell's highest level, moved by r²SCAN's step from its k-point to the true top, and the gap of 4.8 eV is HSE06's by our DFT code. These values leave out spin–orbit coupling, which hardly changes the ground state's gap.", "As the Fermi level rises through the gap, the defect's charge goes from +1 to 0. (+1/0) lies 3.76 eV above the valence-band top and 1.06 eV below the conduction-band bottom. No negative state was found to be stable in the gap (but no starting structure put a second electron into the first one's distortion).", "Counting from the valence-band top, the study from r²SCAN's energies, in the same gap, has (+1/0) at 3.86 eV. That study's energy at a charge of 0 isn't plain r²SCAN's, whose self-interaction tends to spread a carrier. The trapped electron's energy is taken from its orbital, as calculated in the same structure without that carrier.", "At a charge of +1, it has 1 Ti at 2.03 Å, 2 Hf at 2.22 to 2.32 Å and 1 O at 2.47 Å, where O had 1 Ti at 1.84 Å, 2 Hf at 2.11 to 2.20 Å and 1 O at 2.51 Å. At a charge of 0, with one unpaired electron and 94% of the atoms' spin on one Ti, it has 1 Ti at 2.01 Å, 2 Hf at 2.17 to 2.27 Å and 1 O at 2.41 Å, where O had 1 Ti at 1.84 Å, 2 Hf at 2.11 to 2.20 Å and 1 O at 2.51 Å.", "With self-interaction taken out, the study in r²SCAN traps an electron 0.97 eV from the conduction-band bottom, at a charge of 0. Methods can differ by half an eV or more on such a carrier, even on one structure.", "At a charge of −1 the extra electrons spread widely from each of the search's usual starting structures that settled in PBEsol, whose conduction band lies too low. So four distorted starting structures were relaxed again at a k-point where that band lies 0.10 eV higher. None gave a settled structure with those electrons localised in the gap. A DX centre isn't ruled out."]}, "run_times": {"this_property": ["Our DFT code, r²SCAN single point (12 atoms, 90 k-points): 10 s on 4 vCPUs (AMD EPYC).", "Our DFT code, HSE06 single point with band energies (12 atoms, 40 k-points, bands at 5 k-points): 46 s on 16 vCPUs (AMD EPYC).", "Our DFT code, r²SCAN single point with band energies (12 atoms, 160 k-points, bands at 4 k-points): 12 s on 4 vCPUs (AMD EPYC).", "Our DFT code, r²SCAN DFPT Γ-point phonons, permittivity and Born charges with their ground state (12 atoms, 90 k-points, further k-points of its own for the field's response): 23 s on 16 vCPUs (AMD EPYC).", "pydefect, finite-size charge corrections, 14 runs: 2 to 4 s each on 4 vCPUs, summing to 35 s.", "Its runs, timed or not, include those on the perfect crystal, and the semilocal search for the defect's structures."]}}